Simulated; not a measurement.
{"formula": "MnO2", "space_group": "Fd-3m", "property": "relaxed structure and formation energy", "method": {"name": "r²SCAN+U (U = 1.7 eV on Mn)", "program": "dft", "known_error": "On oxides and halides with a U in our tests, it missed measured formation enthalpies by 0.03 eV per atom and volumes by 1% on average. Its competing phases and elements may have used any of our builds. Put on one zero, their energies agreed within 0.13 meV per atom in nine of ten, but about one magnetic run in fifty ended in another state."}, "notes": ["A learned potential took the relaxation's first steps, and DFT finished it. No distortion of lower symmetry was looked for, except any that an order of spins or orbitals brings, so the crystal may be unstable against one.", "The hull is built from a list of measured and predicted phases of these elements, in the same method. Most of those were relaxed by a learned potential and then loosely by DFT, which in a few left the potential's cell as it was.", "The energies of the metals with a U, and of O₂, F₂ and Cl₂, each have a shift that is fitted to measured formation enthalpies.", "The formation energy is relative to Mn's fitted energy and O₂'s fitted energy.", "In our tests on oxides, the gap in r²SCAN with a U missed measured ones by 0.5 eV on average, and was about as often too wide as too narrow.", "r²SCAN+U can choose the wrong magnetic order, or give one to a crystal that really has none."], "values": {"formation_energy_eV_per_atom": -1.768, "energy_above_hull_meV_per_atom": 67, "band_gap_eV": 2.26, "gap_is_direct": false, "least_direct_gap_eV": 2.38, "density_g_per_cm3": 4.4, "volume_Å3_per_atom": 10.95, "magnetic_order": "ferromagnetic", "kind_of_order_is_decided_in_this_method": true, "net_moment_μB_per_formula_unit": 3.0, "dimensions_of_bonding": 3, "is_polar": false, "nearest_neighbours_Å": {"Mn–O": 1.91}, "neighbours": {"Mn": "6 O at 1.91 Å [MnO₆ octahedron, angles 83 to 97°]", "O": "3 Mn at 1.91 Å"}, "shortest_distances_of_other_pairs_Å": {"Mn–Mn": 2.85}, "lowest_mixture_of_other_formulas": [{"formula": "Mn7O13", "space_group": "P-1", "share_of_atoms": 0.952, "formation_energy_eV_per_atom": -1.853, "structure_is_by_analogy": true}, {"formula": "O2", "share_of_atoms": 0.048}], "energy_above_that_mixture_meV_per_atom": -4}, "measured": ["Measured on MnO2 (P42/mnm): band gap 0.26 eV (powder).", "Measured on MnO2 (β, P42/mnm): band gap 0.26 eV.", "Measured on MnO2 (β, P42/mnm): density 5.03 g/cm³.", "Measured on MnO2 (pyrolusite, P42/mnm): density 5.03 g/cm³ (298 K).", "Measured on MnO2 (pyrolusite, P42/mnm): density 5.026 g/cm³ (given as specific gravity).", "Measured on MnO2 (phase not stated): formation enthalpy -520 kJ/mol (298 K).", "Measured on MnO2 (phase not stated): formation enthalpy -125 kcal/mol (from heat of decomposition to elements).", "Measured on MnO2 (P42/mnm): volume 9.25 Å³/atom (diffraction).", "Measured on MnO2 (P42/mnm): volume 9.24 Å³/atom (diffraction)."], "structure": {"origin_choice": 2, "cell": {"a": 8.07}, "sites": [["Mn", "16c", 0, 0, 0], ["O", "32e", 0.2356, 0.2356, 0.2356]], "relaxed_in": "r²SCAN+U (U = 1.7 eV on Mn)", "before_relaxation": {"source": "a calculated one from the Materials Project", "space_group": "Fd-3m", "origin_choice": 2, "cell": {"a": 8.04}, "sites": [["Mn", "16c", 0, 0, 0], ["O", "32e", 0.236, 0.236, 0.236]]}}, "notes_on_the_results": {"notes": ["Through its 6 O, Mn shares edges with 6 Mn.", "The crystal lies 67 meV per atom above another structure of this formula, a measured one (COD 1514234) in space group P4_2/mnm. That structure has a formation energy of −1.836 eV per atom and 9.3 Å³ per atom, and is listed with 6 atoms in its primitive cell. On its own mesh of k-points, that structure's gap is 0.7 eV in r²SCAN+U (a full calculation may find another magnetic order, and a gap that differs by about 1 eV).", "The gap depends on the magnetic order: on the k-points of the final runs in r²SCAN+U, an order with opposed spins at +4.6 meV per Mn has a gap about 0.4 eV wider than the given order's.", "Occupations of the d shells' natural orbitals, out of 1 for each spin, with U = 1.7 eV on Mn: Mn, majority 0.99 × 3, 0.51 × 2 and minority 0.32 × 2, 0.13, 0.10 × 2.", "The band gap runs from the top of the valence bands at a point near k = (0.56, 0.56, 0) in the majority spin to the bottom of the conduction bands at Γ in the other. The least direct gap within one spin lies at a point near k = (0.89, 0, 0). Here k is in the reciprocal axes of the conventional cell."]}, "run_times": {"relaxation_and_ground_state": ["The learned potential PET-OMat, first guess at the structure, which DFT may not use (12 atoms): 8 s on 4 vCPUs (AMD EPYC).", "r²SCAN+U single point, 10 runs: from 5 s (12 atoms, 4×4×4 k-mesh, light settings) to 16 s (12 atoms, 8×8×8 k-mesh, spin-polarised) on 4 vCPUs (AMD EPYC), summing to 1.7 min.", "r²SCAN+U single point (24 atoms, 256 k-points, spin-polarised): 15 s on 16 vCPUs (AMD EPYC).", "r²SCAN+U relaxation (12 atoms, 4×4×4 k-mesh, spin-polarised, 6 steps): 17 s on 4 vCPUs (AMD EPYC).", "r²SCAN+U relaxation (24 atoms, 32 k-points, spin-polarised, 5 steps): 13 s on 16 vCPUs (AMD EPYC).", "r²SCAN+U single point with band energies, 3 runs (12 atoms, 8×8×8 k-mesh, spin-polarised): from 13 s (bands at 7 k-points) to 18 s (bands at 33 k-points) on 4 vCPUs (AMD EPYC), summing to 46 s.", "Together these used 19 vCPU-minutes."]}}